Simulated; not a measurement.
{"formula": "RbCoRhSe3", "space_group": "P2_1/m", "property": "effective masses", "method": {"name": "r²SCAN without spin–orbit coupling or phonons, as the bare bands' conductivity masses, averaged over each edge's carriers at 300 K", "program": "The DFT code and BoltzTraP2 26.3.1"}, "notes": ["A carrier's mass is the harmonic mean over directions.", "The distance to the next band is the least at one k-point, among the states within 0.1 eV of the edge.", "The masses are averaged over magnetic domains.", "The moments are held in their order, which a real crystal may have lost at 300 K. Another order, even of nearly the same energy, can halve or double a heavy mass.", "The remaining notes are on the crystal's structure and ground state.", "r²SCAN's large moments can open a gap in a chalcogenide or pnictide of Fe, Co or Ni that is really a metal, as FeSe is, though a real gap may also be over twice as wide.", "r²SCAN can choose the wrong magnetic order, or give one to a crystal that really has none."], "caution": "Some of these results are doubtful; see the notes after them.", "structure": {"cell": {"a": 8.679, "b": 3.802, "c": 9.746, "beta": 115.28}, "sites": [["Rb", "2e", 0.2341, 0.25, 0.255], ["Co", "2e", 0.0826, 0.25, 0.5983], ["Rh", "2e", 0.6729, 0.25, 0.1526], ["Se", "2e", 0.1327, 0.25, 0.8561], ["Se", "2e", 0.525, 0.25, 0.8723], ["Se", "2e", 0.7718, 0.25, 0.4436]], "relaxed_in": "r²SCAN", "starting_structure": "a calculated one from the Alexandria database"}, "values": {"electron_mass_mₑ": 3.2, "electron_masses_by_direction_mₑ": {"at 4° from [101]": 1.4, "along b": 7.0, "at 4° from [10−1]": 16}, "electron_density_of_states_mass_mₑ": 3.9, "effective_density_of_conduction_states_at_300_K_per_cm3": 1.9e+20, "distance_to_the_next_conduction_band_of_its_spin_eV": 0.05, "hole_mass_mₑ": 3.2, "hole_masses_by_direction_mₑ": {"at 5° from [101]": 1.6, "along b": 4.1, "at 13° from [10−1]": 15}, "hole_density_of_states_mass_mₑ": 4.7, "effective_density_of_valence_states_at_300_K_per_cm3": 2.6e+20, "distance_to_the_next_valence_band_of_its_spin_eV": 0.05}, "ground_state": {"method": "r²SCAN", "program": "dft", "energy_above_hull_meV_per_atom": 5, "magnetic_order": "antiferromagnetic"}, "notes_on_the_results": {"notes": ["The gap of these bands, 0.66 eV, is well under HSE06's, 1.77, but HSE06 can overstate the gaps of such compounds, so either may be the nearer.", "The magnetic cell is twice as large as the crystal's primitive cell. That folds the bands, so the next band can be the same one, brought from another wavevector.", "The remaining notes are on the crystal's structure and ground state.", "In its magnetic order, a distortion strains the crystal by up to 1.2% and shifts atoms by up to 0.08 Å, which is averaged out in the structure that is given."], "on_the_method": {"known_error": "We have no test on magnets or on bands as narrow as its electrons' and holes', whose masses depend strongly on the functional, and whose real carriers often hop as small polarons."}}, "run_times": {"this_property": ["r²SCAN single point with band energies, 5 runs (24 atoms, 72 k-points, spin-polarised): from 76 s (bands at 50 k-points) to 3.0 min (bands at 320 k-points) on 16 vCPUs, summing to 12 min.", "BoltzTraP2, band interpolation and Boltzmann transport (24 atoms, 20 bands, 572 irreducible k-points): 9 s on 4 vCPUs (AMD EPYC).", "Together these used 3.1 vCPU-hours."]}}